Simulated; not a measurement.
{"formula": "La2Y4Sb3N2", "space_group": "I4/mmm", "property": "plasma frequency and Fermi velocity", "method": {"name": "r²SCAN+rVV10", "program": "The DFT code and BoltzTraP2 26.3.1", "known_error": "In our tests on 28 metals, its plasma frequencies missed the measured ones by 13% in the median and were mostly too high, most of all in the magnets Fe and FeSn, at 1.7 and 2.6 times the measured."}, "notes": ["BoltzTraP2 interpolated the bands from 198 irreducible k-points. The sums over the Fermi surface are at 300 K, without spin–orbit coupling. The plasma frequency is Drude's, unscreened. All electrons are taken to have one mean free path λ, which isn't calculated. Correlations that make electrons heavier are left out."], "structure": {"cell": {"a": 4.682, "c": 25.587}, "sites": [["La", "4e", 0, 0, 0.3082], ["Y", "8g", 0, 0.5, 0.081], ["Sb", "2a", 0, 0, 0], ["Sb", "4e", 0, 0, 0.1733], ["N", "4e", 0, 0, 0.4033]], "relaxed_in": "r²SCAN+rVV10", "starting_structure": "a calculated one from the Alexandria database"}, "values": {"plasma_frequency_eV": 2.51, "rms_fermi_velocity_1e5_m_per_s": 3.35, "resistivity_times_mean_free_path_1e-16_ohm_m2": 31.2, "lowest_plasma_frequency_eV": 0.65, "highest_plasma_frequency_eV": 3.05, "resistivity_times_mean_free_path_along_best_axis_1e-16_ohm_m2": 21.6, "resistivity_times_mean_free_path_along_worst_axis_1e-16_ohm_m2": 296}, "ground_state": {"method": "r²SCAN+rVV10", "program": "dft", "energy_above_hull_meV_per_atom": 85, "magnetic_order": "none"}, "notes_on_the_results": {"notes": ["The plasma frequency is 3.05 eV in the ab plane and 0.65 along c, with a root mean square of 2.51. On their own k-mesh, these sums have 0.55 states per eV and atom at the Fermi level.", "The resistivity times λ is 21.6 × 10⁻¹⁶ Ω m² in the ab plane and 296 along c, with a harmonic mean of 31.2."]}, "run_times": {"this_property": ["r²SCAN+rVV10 single point with band energies, 5 runs (11 atoms, 243 k-points): from 9 s (bands at 35 k-points) to 22 s (bands at 320 k-points) on 16 vCPUs (AMD EPYC), summing to 79 s.", "BoltzTraP2, band interpolation and Boltzmann transport, 3 runs (11 atoms, 5 bands): from 3 s (35 irreducible k-points) to 3 s (198 irreducible k-points) on 4 vCPUs (AMD EPYC), summing to 9 s.", "Together these used 22 vCPU-minutes."]}}